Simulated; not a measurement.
{"formula": "PdAuZnIn", "space_group": "F-43m", "property": "orbital make-up of the electronic states", "method": {"name": "r²SCAN, with Löwdin's projections of the states", "program": "our DFT code", "known_error": "In our tests on 61 crystals, our DFT code and VASP agreed within 0.05 eV on a centre and 1 point on a share nine times in ten, but another choice of orbitals often changes a share by 10 to 60% of itself, and typically moves a centre by 0.1 eV, or by 0.3 for an early metal's d and 0.7 for a metal's p."}, "notes": ["Our DFT code projects the states on free atoms' orbitals, made orthogonal by Löwdin's method, and our own script averages over energy, so counts and shares are approximate.", "A shell's centre is the mean energy of the middle 80% of its filled states, over all its element's atoms, and its marks are the means around their 10% and 90% points. Its count includes its share of the bonds, so a formally empty shell has one too.", "In our tests against measurement (in arXiv:1505.05245 and arXiv:2007.11150), r²SCAN put the d states of Zn and Cd 1.6 to 3.2 eV too high.", "Energies are from the Fermi level, and states are counted down to −12 eV, or −17 for Zn 3d, In 5s and In 5p. A shell may have gaps between its marks, so its centre is a mean and needn't be a level. Weight in a distant band can pull a mark far out, and the centre too.", "Densities of states are of both spins, and are converged to about 5%, except beside narrow peaks and in dips. Those at the Fermi level are averaged over about 0.1 eV, so beside a steep edge they take in its tail.", "The rest of the states lies in shells that aren't named, such as most elements' outer s, or in no orbital, as between the atoms. Most metals' empty p shells aren't projected on, so their neighbours' counts and shares take in part of that weight.", "These states are calculated without spin–orbit coupling, which would split Au 5d and In 5p."], "values": {"filled_shells": {"Pd 4d": {"electrons_per_atom": 9.5, "centre_eV": -3.13, "lower_mark_eV": -5.0, "upper_mark_eV": -1.8}, "Au 5d": {"electrons_per_atom": 9.7, "centre_eV": -5.36, "lower_mark_eV": -6.7, "upper_mark_eV": -3.6}, "Zn 3d": {"electrons_per_atom": 10.0, "centre_eV": -7.8, "lower_mark_eV": -8.0, "upper_mark_eV": -7.1}, "In 5s": {"electrons_per_atom": 1.3, "centre_eV": -6.73, "lower_mark_eV": -9.3, "upper_mark_eV": -1.7}, "In 5p": {"electrons_per_atom": 2.7, "centre_eV": -3.91, "lower_mark_eV": -7.7, "upper_mark_eV": -0.6}}, "states_at_the_fermi_level_per_eV_per_atom": 0.27, "mean_states_per_eV_per_atom_in_ranges_from_the_fermi_level": {"−1.5 to 0 eV": 0.37, "−0.3 to 0 eV": 0.28, "0 to 0.3 eV": 0.26, "0 to 1.5 eV": 0.23}, "shares_at_the_fermi_level_percent": {"In 5p": 36, "Pd 4d": 18, "In 5s": 8, "Au 5d": 6, "Zn 3d": 1, "the rest": 31}, "states_at_the_fermi_level_per_eV_per_atom_of_its_element": {"Pd 4d": 0.19, "Au 5d": 0.07, "Zn 3d": 0.006, "In 5s": 0.086, "In 5p": 0.39}}, "structure": {"cell": {"a": 6.435}, "sites": [["Pd", "4a", 0, 0, 0], ["Au", "4b", 0.5, 0.5, 0.5], ["Zn", "4c", 0.25, 0.25, 0.25], ["In", "4d", 0.75, 0.75, 0.75]], "relaxed_in": "r²SCAN", "starting_structure": "a calculated one from the Alexandria database"}, "ground_state": {"method": "r²SCAN", "program": "our DFT code", "energy_above_hull_meV_per_atom": 85, "magnetic_order": "none"}, "notes_on_the_results": {"notes": ["Within 1.5 eV of the Fermi level the density of states, per eV and atom and averaged over about 0.1 eV, is highest (0.60) at the lower end of that range. Within 1.5 eV of the Fermi level it is lowest (0.18) at +1.45 eV."]}, "run_times": {"this_property": ["Our DFT code, r²SCAN single point with density of states (4 atoms, 10×10×10 k-mesh, 18×18×18 k-mesh for the density of states): 23 s on 4 vCPUs (AMD EPYC)."]}}